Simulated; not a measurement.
{"formula": "Ca2MnNi4Ge3", "space_group": "P-4m2", "property": "plasma frequency and Fermi velocity", "method": {"name": "r²SCAN", "program": "The DFT code and BoltzTraP2 26.3.1", "known_error": "In our tests on 28 metals, its plasma frequencies missed the measured ones by 13% in the median and were mostly too high, most of all in the magnets Fe and FeSn, at 1.7 and 2.6 times the measured."}, "notes": ["BoltzTraP2 interpolated the bands from 525 irreducible k-points. The sums over the Fermi surface are at 300 K, without spin–orbit coupling. The plasma frequency is Drude's, unscreened. All electrons are taken to have one mean free path λ, which isn't calculated. Correlations that make electrons heavier are left out.", "These are the figures of the magnetic order that is given, and can change much with that order.", "The remaining notes are on the crystal's structure and ground state.", "r²SCAN can give a metal moments that are too large, or that the real one lacks, and can choose the wrong order."], "structure": {"cell": {"a": 4.055, "c": 9.802}, "sites": [["Ca", "2g", 0, 0.5, 0.2554], ["Mn", "1a", 0, 0, 0], ["Ni", "1c", 0.5, 0.5, 0.5], ["Ni", "1d", 0, 0, 0.5], ["Ni", "2g", 0, 0.5, 0.8665], ["Ge", "1b", 0.5, 0.5, 0], ["Ge", "2g", 0, 0.5, 0.6256]], "relaxed_in": "r²SCAN", "starting_structure": "a calculated one from the Alexandria database"}, "values": {"plasma_frequency_eV": 3.12, "rms_fermi_velocity_1e5_m_per_s": 3.51, "resistivity_times_mean_free_path_1e-16_ohm_m2": 18.4, "lowest_plasma_frequency_eV": 1.52, "highest_plasma_frequency_eV": 3.67, "resistivity_times_mean_free_path_along_best_axis_1e-16_ohm_m2": 13.4, "resistivity_times_mean_free_path_along_worst_axis_1e-16_ohm_m2": 70.8}, "ground_state": {"method": "r²SCAN", "program": "dft", "energy_above_hull_meV_per_atom": 40, "magnetic_order": "antiferromagnetic"}, "notes_on_the_results": {"notes": ["The plasma frequency is 3.67 eV in the ab plane and 1.52 along c, with a root mean square of 3.12. On their own k-mesh, these sums have 0.49 states per eV and atom at the Fermi level.", "The resistivity times λ is 13.4 × 10⁻¹⁶ Ω m² in the ab plane and 70.8 along c, with a harmonic mean of 18.4."]}, "run_times": {"this_property": ["r²SCAN single point with band energies, 8 runs (20 atoms, 288 k-points, spin-polarised): from 50 s (bands at 30 k-points) to 4.8 min (bands at 320 k-points) on 16 vCPUs (AMD EPYC), summing to 23 min.", "BoltzTraP2, band interpolation and Boltzmann transport, 4 runs (20 atoms, 20 bands): from 5 s (30 irreducible k-points) to 10 s (525 irreducible k-points) on 4 vCPUs (AMD EPYC), summing to 28 s.", "Together these used 6.1 vCPU-hours."]}}